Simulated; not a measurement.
{"formula": "LaClF2", "space_group": "Cmcm", "property": "Bader charges", "method": {"name": "r²SCAN, with Bader's analysis of the density", "program": "our DFT code", "known_error": "In our tests on over 100 crystals, our DFT code's and VASP's mean charges of an element differed by 0.01 e in the median, and by about 0.3 e at most, in perchlorates, where our DFT code's match a calculation with all the electrons."}, "notes": ["A Bader charge is not an oxidation state: in a salt it's usually smaller, and in an alloy it also counts how the atoms share the space.", "Our own script averages the atoms' charges, and gives any maximum of the density on a bond between two like atoms of a non-metal or metalloid to those atoms.", "The remaining notes are on the crystal's structure and ground state.", "The gap of a halide in r²SCAN is typically 25 to 35% too narrow, by our tests."], "structure": {"cell": {"a": 4.023, "b": 10.323, "c": 7.182}, "sites": [["La", "4c", 0, 0.2312, 0.25], ["Cl", "4c", 0, 0.9483, 0.25], ["F", "8f", 0, 0.3198, 0.5653]], "relaxed_in": "r²SCAN", "starting_structure": "a calculated one, made by putting other elements into a structure from the Materials Project or the Crystallography Open Database and relaxing it with the learned potential PET-OMat"}, "values": {"mean_charges_e": {"La": 2.33, "Cl": -0.74, "F": -0.8}, "mean_basin_volumes_Å3": {"La": 18.0, "Cl": 29.6, "F": 13.5}}, "ground_state": {"method": "r²SCAN", "program": "our DFT code", "energy_above_hull_meV_per_atom": 4, "magnetic_order": "none"}, "run_times": {"this_property": ["Our DFT code, r²SCAN single point with Bader charges (8 atoms, 300 k-points): 22 s on 4 vCPUs (Intel Xeon)."]}}